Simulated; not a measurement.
{"series": "on amorphous SiO₂ with 4.1 OH per nm²: first MBr₄ binds at O–H and loses Br as HBr; and in this step the grafted group loses Br as HBr to another O–H", "what_changes": "the central atom M", "about": "These values are gathered from the members' own records, and the series may have further members that aren't given here. A pair of members is compared in the methods that have both. The methods disagree on it if two put it in opposite orders, each by more than any stated margin, and it's otherwise too close to tell if one is within that margin. Signs are counted likewise. A percentage is null where the mean size is within the margin. Agreement between methods doesn't show that they're right.", "quantities": [{"quantity": "the barrier from the lowest earlier minimum on the surface to the saddle, in eV", "methods_and_checks": [{"for": ["Hf"], "about": "Plane-wave PAW DFT on slabs in the DFT code, with no zero-point terms. A learned potential proposed the structures, r²SCAN+rVV10 converged them, and any other method is a single point on those. This sort of step missed our check against measurements. Against 4 measured apparent activation energies, of silanes with silica's OH and of water with Al–CH₃, with zero-point terms added, r²SCAN+rVV10 was off by 0.27 eV on average (31% of their mean size), and too low in 2. On the same structures the error was 0.26 eV (30%) in HSE06-D3(BJ), 0.28 eV (33%) in rev-vdW-DF2, 0.48 eV (56%) in RPBE. Of 5 differences over 0.3 eV between those cases, r²SCAN+rVV10 had the right sign in 3, and was off by 0.45 eV (55%) on average. One reference was measured in supercritical CO₂, and one is our slope through two measured rates. No barrier of a metal precursor, or on a nitride, was checked. As a rough test of energies, one molecule's ligand exchanges in r²SCAN+rVV10 released this share of a whole cycle's measured heat, which includes the film's condensation: 72% for Al₂O₃. RPBE has no dispersion term, so can put a state that dispersion binds, as it does a large adsorbed molecule, far too high. The methods' agreement is therefore also counted without it."}, {"for": ["Sn", "Ti"], "about": "Plane-wave PAW DFT on slabs in the DFT code, with no zero-point terms. A learned potential proposed the structures, r²SCAN+rVV10 converged them, and any other method is a single point on those. This sort of step missed our check against measurements. Against 4 measured apparent activation energies, of silanes with silica's OH and of water with Al–CH₃, with zero-point terms added, r²SCAN+rVV10 was off by 0.27 eV on average (31% of their mean size), and too low in 2. On the same structures the error was 0.26 eV (30%) in HSE06-D3(BJ), 0.28 eV (33%) in rev-vdW-DF2, 0.48 eV (56%) in RPBE. Of 5 differences over 0.3 eV between those cases, r²SCAN+rVV10 had the right sign in 3, and was off by 0.45 eV (55%) on average. One reference was measured in supercritical CO₂, and one is our slope through two measured rates. No barrier of a metal precursor, or on a nitride, was checked. As a rough test of energies, one molecule's ligand exchanges in r²SCAN+rVV10 released this share of a whole cycle's measured heat, which includes the film's condensation: 72% for Al₂O₃. RPBE has no dispersion term, so can put a state that dispersion binds, as it does a large adsorbed molecule, far too high. The methods' agreement is therefore also counted without it. A value “on a cluster” is a hybrid's on the slab, corrected to the named method on a cluster that is cut from it, and so isn't independent of that hybrid's."}], "members": [{"member": "Hf", "note": "Its first exchange was kept to paired silanols, and so may be at another site than that exchange's own record has. It lies at whichever site of one amorphous patch its own search chose, so a difference from another member can be that of their sites.", "r²SCAN+rVV10": 0.67, "HSE06-D3(BJ)": 0.67, "rev-vdW-DF2": 0.6, "RPBE": 0.81, "ωB97M-V": 0.74}, {"member": "Sn", "note": "Its first exchange was kept to paired silanols, and so may be at another site than that exchange's own record has. It lies at whichever site of one amorphous patch its own search chose, so a difference from another member can be that of their sites.", "r²SCAN+rVV10": 1.21, "CCSD(T) on a cluster": 1.34, "HSE06-D3(BJ)": 1.41, "rev-vdW-DF2": 1.25, "RPBE": 1.38, "ωB97M-V": 1.36}, {"member": "Ti", "note": "Its first exchange was kept to paired silanols, and so may be at another site than that exchange's own record has. It lies at whichever site of one amorphous patch its own search chose, so a difference from another member can be that of their sites.", "r²SCAN+rVV10": 0.59, "CCSD(T) on a cluster": 0.71, "HSE06-D3(BJ)": 0.64, "rev-vdW-DF2": 0.58, "RPBE": 0.5, "ωB97M-V": 0.73}], "agreement": {"margin": 0.03, "all methods but RPBE and CCSD(T) on a cluster": {"on_each_member's_sign": {"agree": 3, "disagree": 0}, "on_each_pair's_order": {"agree": 2, "disagree": 0, "too_close_to_tell": 1}}, "all methods": {"on_each_member's_sign": {"agree": 3, "disagree": 0}, "on_each_pair's_order": {"agree": 2, "disagree": 0, "too_close_to_tell": 1}}, "HSE06-D3(BJ) against r²SCAN+rVV10": {"on_each_member's_sign": {"agree": 3, "disagree": 0}, "on_each_pair's_order": {"agree": 2, "disagree": 0, "too_close_to_tell": 1}, "mean_difference": 0.0833, "mean_absolute_difference_as_percent_of_the_mean_size": 10.1, "mean_absolute_difference_in_changes_between_members_as_percent_of_their_mean_size": 32.3}, "rev-vdW-DF2 against r²SCAN+rVV10": {"on_each_member's_sign": {"agree": 3, "disagree": 0}, "on_each_pair's_order": {"agree": 2, "disagree": 0, "too_close_to_tell": 1}, "mean_difference": -0.0133, "mean_absolute_difference_as_percent_of_the_mean_size": 4.9, "mean_absolute_difference_in_changes_between_members_as_percent_of_their_mean_size": 17.7}, "ωB97M-V against r²SCAN+rVV10": {"on_each_member's_sign": {"agree": 3, "disagree": 0}, "on_each_pair's_order": {"agree": 2, "disagree": 0, "too_close_to_tell": 1}, "mean_difference": 0.12, "mean_absolute_difference_as_percent_of_the_mean_size": 14.6, "mean_absolute_difference_in_changes_between_members_as_percent_of_their_mean_size": 12.9}, "RPBE against r²SCAN+rVV10": {"on_each_member's_sign": {"agree": 3, "disagree": 0}, "on_each_pair's_order": {"agree": 3, "disagree": 0}, "mean_difference": 0.0733, "mean_absolute_difference_as_percent_of_the_mean_size": 16.2, "mean_absolute_difference_in_changes_between_members_as_percent_of_their_mean_size": 41.9}, "CCSD(T) on a cluster against r²SCAN+rVV10": {"on_each_member's_sign": {"agree": 2, "disagree": 0}, "on_each_pair's_order": {"agree": 1, "disagree": 0}, "mean_difference": 0.125, "mean_absolute_difference_as_percent_of_the_mean_size": 13.9, "mean_absolute_difference_in_changes_between_members_as_percent_of_their_mean_size": 1.6}}}, {"quantity": "the largest rise on the whole way from the reactants to the products, any desorption included, in eV", "methods_and_checks": [{"for": ["Hf"], "about": "Plane-wave PAW DFT on slabs in the DFT code, with no zero-point terms. A learned potential proposed the structures, r²SCAN+rVV10 converged them, and any other method is a single point on those. This sort of step missed our check against measurements. Against 4 measured apparent activation energies, of silanes with silica's OH and of water with Al–CH₃, with zero-point terms added, r²SCAN+rVV10 was off by 0.27 eV on average (31% of their mean size), and too low in 2. On the same structures the error was 0.26 eV (30%) in HSE06-D3(BJ), 0.28 eV (33%) in rev-vdW-DF2, 0.48 eV (56%) in RPBE. Of 5 differences over 0.3 eV between those cases, r²SCAN+rVV10 had the right sign in 3, and was off by 0.45 eV (55%) on average. One reference was measured in supercritical CO₂, and one is our slope through two measured rates. No barrier of a metal precursor, or on a nitride, was checked. As a rough test of energies, one molecule's ligand exchanges in r²SCAN+rVV10 released this share of a whole cycle's measured heat, which includes the film's condensation: 72% for Al₂O₃. RPBE has no dispersion term, so can put a state that dispersion binds, as it does a large adsorbed molecule, far too high. The methods' agreement is therefore also counted without it."}, {"for": ["Sn", "Ti"], "about": "Plane-wave PAW DFT on slabs in the DFT code, with no zero-point terms. A learned potential proposed the structures, r²SCAN+rVV10 converged them, and any other method is a single point on those. This sort of step missed our check against measurements. Against 4 measured apparent activation energies, of silanes with silica's OH and of water with Al–CH₃, with zero-point terms added, r²SCAN+rVV10 was off by 0.27 eV on average (31% of their mean size), and too low in 2. On the same structures the error was 0.26 eV (30%) in HSE06-D3(BJ), 0.28 eV (33%) in rev-vdW-DF2, 0.48 eV (56%) in RPBE. Of 5 differences over 0.3 eV between those cases, r²SCAN+rVV10 had the right sign in 3, and was off by 0.45 eV (55%) on average. One reference was measured in supercritical CO₂, and one is our slope through two measured rates. No barrier of a metal precursor, or on a nitride, was checked. As a rough test of energies, one molecule's ligand exchanges in r²SCAN+rVV10 released this share of a whole cycle's measured heat, which includes the film's condensation: 72% for Al₂O₃. RPBE has no dispersion term, so can put a state that dispersion binds, as it does a large adsorbed molecule, far too high. The methods' agreement is therefore also counted without it. A value “on a cluster” is a hybrid's on the slab, corrected to the named method on a cluster that is cut from it, and so isn't independent of that hybrid's."}], "members": [{"member": "Hf", "note": "Its first exchange was kept to paired silanols, and so may be at another site than that exchange's own record has. It lies at whichever site of one amorphous patch its own search chose, so a difference from another member can be that of their sites.", "r²SCAN+rVV10": 0.9, "HSE06-D3(BJ)": 0.88, "rev-vdW-DF2": 0.74, "RPBE": 0.81, "ωB97M-V": 0.84}, {"member": "Sn", "note": "Its first exchange was kept to paired silanols, and so may be at another site than that exchange's own record has. It lies at whichever site of one amorphous patch its own search chose, so a difference from another member can be that of their sites.", "r²SCAN+rVV10": 1.26, "CCSD(T) on a cluster": 1.34, "HSE06-D3(BJ)": 1.41, "rev-vdW-DF2": 1.25, "RPBE": 1.38, "ωB97M-V": 1.36}, {"member": "Ti", "note": "Its first exchange was kept to paired silanols, and so may be at another site than that exchange's own record has. It lies at whichever site of one amorphous patch its own search chose, so a difference from another member can be that of their sites.", "r²SCAN+rVV10": 0.59, "CCSD(T) on a cluster": 0.71, "HSE06-D3(BJ)": 0.64, "rev-vdW-DF2": 0.58, "RPBE": 0.5, "ωB97M-V": 0.73}], "agreement": {"margin": 0.03, "all methods but RPBE and CCSD(T) on a cluster": {"on_each_member's_sign": {"agree": 3, "disagree": 0}, "on_each_pair's_order": {"agree": 3, "disagree": 0}}, "all methods": {"on_each_member's_sign": {"agree": 3, "disagree": 0}, "on_each_pair's_order": {"agree": 3, "disagree": 0}}, "HSE06-D3(BJ) against r²SCAN+rVV10": {"on_each_member's_sign": {"agree": 3, "disagree": 0}, "on_each_pair's_order": {"agree": 3, "disagree": 0}, "mean_difference": 0.06, "mean_absolute_difference_as_percent_of_the_mean_size": 8.0, "mean_absolute_difference_in_changes_between_members_as_percent_of_their_mean_size": 25.4}, "rev-vdW-DF2 against r²SCAN+rVV10": {"on_each_member's_sign": {"agree": 3, "disagree": 0}, "on_each_pair's_order": {"agree": 3, "disagree": 0}, "mean_difference": -0.06, "mean_absolute_difference_as_percent_of_the_mean_size": 6.5, "mean_absolute_difference_in_changes_between_members_as_percent_of_their_mean_size": 22.4}, "ωB97M-V against r²SCAN+rVV10": {"on_each_member's_sign": {"agree": 3, "disagree": 0}, "on_each_pair's_order": {"agree": 3, "disagree": 0}, "mean_difference": 0.06, "mean_absolute_difference_as_percent_of_the_mean_size": 10.9, "mean_absolute_difference_in_changes_between_members_as_percent_of_their_mean_size": 29.9}, "RPBE against r²SCAN+rVV10": {"on_each_member's_sign": {"agree": 3, "disagree": 0}, "on_each_pair's_order": {"agree": 3, "disagree": 0}, "mean_difference": -0.02, "mean_absolute_difference_as_percent_of_the_mean_size": 10.9, "mean_absolute_difference_in_changes_between_members_as_percent_of_their_mean_size": 31.3}, "CCSD(T) on a cluster against r²SCAN+rVV10": {"on_each_member's_sign": {"agree": 2, "disagree": 0}, "on_each_pair's_order": {"agree": 1, "disagree": 0}, "mean_difference": 0.1, "mean_absolute_difference_as_percent_of_the_mean_size": 10.8, "mean_absolute_difference_in_changes_between_members_as_percent_of_their_mean_size": 6.0}}}, {"quantity": "the reaction energy, in eV", "methods_and_checks": [{"for": ["Hf"], "about": "Plane-wave PAW DFT on slabs in the DFT code, with no zero-point terms. A learned potential proposed the structures, r²SCAN+rVV10 converged them, and any other method is a single point on those. This sort of step missed our check against measurements. Against 4 measured apparent activation energies, of silanes with silica's OH and of water with Al–CH₃, with zero-point terms added, r²SCAN+rVV10 was off by 0.27 eV on average (31% of their mean size), and too low in 2. On the same structures the error was 0.26 eV (30%) in HSE06-D3(BJ), 0.28 eV (33%) in rev-vdW-DF2, 0.48 eV (56%) in RPBE. Of 5 differences over 0.3 eV between those cases, r²SCAN+rVV10 had the right sign in 3, and was off by 0.45 eV (55%) on average. One reference was measured in supercritical CO₂, and one is our slope through two measured rates. No barrier of a metal precursor, or on a nitride, was checked. As a rough test of energies, one molecule's ligand exchanges in r²SCAN+rVV10 released this share of a whole cycle's measured heat, which includes the film's condensation: 72% for Al₂O₃. RPBE has no dispersion term, so can put a state that dispersion binds, as it does a large adsorbed molecule, far too high. The methods' agreement is therefore also counted without it."}, {"for": ["Sn", "Ti"], "about": "Plane-wave PAW DFT on slabs in the DFT code, with no zero-point terms. A learned potential proposed the structures, r²SCAN+rVV10 converged them, and any other method is a single point on those. This sort of step missed our check against measurements. Against 4 measured apparent activation energies, of silanes with silica's OH and of water with Al–CH₃, with zero-point terms added, r²SCAN+rVV10 was off by 0.27 eV on average (31% of their mean size), and too low in 2. On the same structures the error was 0.26 eV (30%) in HSE06-D3(BJ), 0.28 eV (33%) in rev-vdW-DF2, 0.48 eV (56%) in RPBE. Of 5 differences over 0.3 eV between those cases, r²SCAN+rVV10 had the right sign in 3, and was off by 0.45 eV (55%) on average. One reference was measured in supercritical CO₂, and one is our slope through two measured rates. No barrier of a metal precursor, or on a nitride, was checked. As a rough test of energies, one molecule's ligand exchanges in r²SCAN+rVV10 released this share of a whole cycle's measured heat, which includes the film's condensation: 72% for Al₂O₃. RPBE has no dispersion term, so can put a state that dispersion binds, as it does a large adsorbed molecule, far too high. The methods' agreement is therefore also counted without it. A value “on a cluster” is a hybrid's on the slab, corrected to the named method on a cluster that is cut from it, and so isn't independent of that hybrid's."}], "members": [{"member": "Hf", "note": "Its first exchange was kept to paired silanols, and so may be at another site than that exchange's own record has. It lies at whichever site of one amorphous patch its own search chose, so a difference from another member can be that of their sites.", "r²SCAN+rVV10": 0.82, "HSE06-D3(BJ)": 0.75, "rev-vdW-DF2": 0.6, "RPBE": 0.1, "ωB97M-V": 0.77}, {"member": "Sn", "note": "Its first exchange was kept to paired silanols, and so may be at another site than that exchange's own record has. It lies at whichever site of one amorphous patch its own search chose, so a difference from another member can be that of their sites.", "r²SCAN+rVV10": 1.26, "CCSD(T) on a cluster": 1.2, "HSE06-D3(BJ)": 1.41, "rev-vdW-DF2": 1.23, "RPBE": 1.0, "ωB97M-V": 1.24}, {"member": "Ti", "note": "Its first exchange was kept to paired silanols, and so may be at another site than that exchange's own record has. It lies at whichever site of one amorphous patch its own search chose, so a difference from another member can be that of their sites.", "r²SCAN+rVV10": 0.57, "CCSD(T) on a cluster": 0.49, "HSE06-D3(BJ)": 0.59, "rev-vdW-DF2": 0.44, "RPBE": -0.06, "ωB97M-V": 0.49}], "agreement": {"margin": 0.03, "all methods but RPBE and CCSD(T) on a cluster": {"on_each_member's_sign": {"agree": 3, "disagree": 0}, "on_each_pair's_order": {"agree": 3, "disagree": 0}}, "all methods": {"on_each_member's_sign": {"agree": 2, "disagree": 1}, "on_each_pair's_order": {"agree": 3, "disagree": 0}}, "HSE06-D3(BJ) against r²SCAN+rVV10": {"on_each_member's_sign": {"agree": 3, "disagree": 0}, "on_each_pair's_order": {"agree": 3, "disagree": 0}, "mean_difference": 0.0333, "mean_absolute_difference_as_percent_of_the_mean_size": 9.1, "mean_absolute_difference_in_changes_between_members_as_percent_of_their_mean_size": 31.9}, "rev-vdW-DF2 against r²SCAN+rVV10": {"on_each_member's_sign": {"agree": 3, "disagree": 0}, "on_each_pair's_order": {"agree": 3, "disagree": 0}, "mean_difference": -0.127, "mean_absolute_difference_as_percent_of_the_mean_size": 14.3, "mean_absolute_difference_in_changes_between_members_as_percent_of_their_mean_size": 27.5}, "ωB97M-V against r²SCAN+rVV10": {"on_each_member's_sign": {"agree": 3, "disagree": 0}, "on_each_pair's_order": {"agree": 3, "disagree": 0}, "mean_difference": -0.05, "mean_absolute_difference_as_percent_of_the_mean_size": 5.7, "mean_absolute_difference_in_changes_between_members_as_percent_of_their_mean_size": 8.7}, "RPBE against r²SCAN+rVV10": {"on_each_member's_sign": {"agree": 2, "disagree": 1}, "on_each_pair's_order": {"agree": 3, "disagree": 0}, "mean_difference": -0.537, "mean_absolute_difference_as_percent_of_the_mean_size": 60.8, "mean_absolute_difference_in_changes_between_members_as_percent_of_their_mean_size": 66.7}, "CCSD(T) on a cluster against r²SCAN+rVV10": {"on_each_member's_sign": {"agree": 2, "disagree": 0}, "on_each_pair's_order": {"agree": 1, "disagree": 0}, "mean_difference": -0.07, "mean_absolute_difference_as_percent_of_the_mean_size": 7.7, "mean_absolute_difference_in_changes_between_members_as_percent_of_their_mean_size": 2.9}}}]}